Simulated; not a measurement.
{"formula": "KNp3O9", "space_group": "P1", "property": "magnetic ordering temperature, exchange couplings and magnons", "method": {"name": "r²SCAN+U (U = 1 eV on Np) fit to collinear orders' energies, with a classical Monte Carlo", "program": "The DFT code and UppASD 6.0.2", "known_error": "Our tests had too few crystals with such spins to give its error."}, "notes": ["The couplings are from the energies of collinear orders, with the relaxed crystal held. 24 runs were made, in cells of up to 52 atoms. The k-meshes have 12 to 27 points.", "The Curie–Weiss temperature is much rougher than an ordering temperature, and can have the wrong sign where couplings compete.", "With a U the couplings and magnons may still be too strong. Classical spins order too low, which can hide that in the temperature.", "An element's sites are numbered as they come in the structure.", "The remaining notes are on the crystal's structure and ground state.", "The ground state's moments on neptunium are the spins alone, without the orbital moments that spin–orbit coupling brings. The real moments on neptunium, and their order, may be quite different, or they may vanish.", "With spin–orbit coupling a gap in r²SCAN+U is usually too narrow, so it needn't be nearer the real one than the gap without.", "r²SCAN+U can choose the wrong magnetic order, or give one to a crystal that really has none.", "With a U, an order of the f orbitals can distort a crystal far more than it really does."], "values": {"neel_temperature_K": null}, "structure": {"cell": {"a": 4.153, "b": 7.985, "c": 8.058, "alpha": 60.64, "beta": 89.76, "gamma": 89.62}, "sites": [["K", "1a", 0, 0, 0], ["Np", "1a", 0.4967, 0.0286, 0.371], ["Np", "1a", 0.4971, 0.529, 0.8713], ["Np", "1a", 0.4976, 0.5283, 0.3714], ["O", "1a", 0.4909, 0.2454, 0.4511], ["O", "1a", 0.4953, 0.6214, 0.0486], ["O", "1a", 0.4968, 0.218, 0.0972], ["O", "1a", 0.4969, 0.8327, 0.6377], ["O", "1a", 0.4992, 0.4384, 0.6933], ["O", "1a", 0.5017, 0.82, 0.2737], ["O", "1a", 0.9969, 0.0261, 0.3607], ["O", "1a", 0.9971, 0.525, 0.8733], ["O", "1a", 0.9972, 0.537, 0.3619]], "relaxed_in": "r²SCAN+U (U = 1 eV on Np)", "starting_structure": "a calculated one from the Alexandria database"}, "ground_state": {"method": "r²SCAN+U", "program": "dft", "energy_above_hull_meV_per_atom": 55, "magnetic_order": "antiferromagnetic"}, "notes_on_the_results": {"notes": ["Because of the f moments of Np, none of the figures below is given as a value.", "They are fitted to E = −Σ J e·e over pairs of unit vectors, so a positive J favours parallel spins. There are 16 couplings, out to 5.8 Å, which take in those of longer bonds. Of the couplings, 2 are too small to tell from none, and taken as none. The fit has no separate term for 4 bonds within that reach, the shortest at 5.79 Å, so their couplings are either missing or taken in by others. The fit misses the energies by 0.06 meV per spin, where those energies span 21 meV per spin. The spins are Np1 1.0, Np2 1.0 and Np3 2.0 μB, by the orders' net moments. Spin–orbit coupling is left out, and the functional describes the f moments of Np badly, so what follows may be far from the truth.", "The chief couplings in meV, each with the first atom's number of such neighbours and how their spins lie: Np1–Np3 −4.66 (1 at 3.99 Å, opposed), −2.63 (1 at 3.99 Å, opposed), −0.60 (1 at 5.74 Å, parallel), +0.86 (1 at 5.78 Å, parallel), +0.21 (1 at 5.78 Å, parallel); Np2–Np3 +1.25 (1 at 4.03 Å, parallel), +1.21 (1 at 4.03 Å, parallel), +0.14 (1 at 5.77 Å, opposed), +0.12 (1 at 5.77 Å, opposed); Np1–Np2 −3.35 (1 at 4.05 Å, opposed), −2.45 (1 at 4.05 Å, opposed); Np1–Np1 −5.88 (2 at 4.15 Å, opposed); Np2–Np2 −6.48 (2 at 4.15 Å, opposed); Np3–Np3 −5.97 (2 at 4.15 Å, opposed).", "All of one atom's couplings add up to: Np1 +25.3, Np2 +21.0, Np3 +21.9 meV. In such a sum each counts as positive where it favours this order. In the model, parallel spins lie 21 meV per spin above this order, with the structure held.", "In the model this order is stable against every small turn, so no spiral, canting or other order lies lower.", "In a classical Monte Carlo (UppASD) it orders at 57 K, against 89 K in mean field. The Curie–Weiss temperature is −65 K for these classical spins.", "Magnons, by UppASD's linear spin-wave theory without anisotropy: their band is 51 meV wide, and long waves travel at 13 km/s in the fastest direction and 7.0 in the slowest.", "With the same couplings, quantum spins that all had one S would have mean-field and Curie–Weiss temperatures (S + 1)/S times as large as these classical ones. But the model's moments differ in size, and if the real spins do too, no such factor holds.", "The remaining notes are on the crystal's structure and ground state.", "The crystal's structure is within 0.1 Å of space group Pm.", "The crystal's relaxation began in space group P6/mmm with 13 atoms in the primitive cell, and didn't keep that symmetry."]}, "run_times": {"this_property": ["r²SCAN+U single point, 24 runs (spin-polarised): from 65 s (26 atoms, 3×3×3 k-mesh) to 7.5 min (52 atoms, 12 k-points) on 16 vCPUs, summing to 79 min.", "UppASD, classical Heisenberg Monte Carlo temperature scan with the model's ground state and spin waves (6 spins and 28 couplings per cell, supercells of some thousands of spins): 17 s on 16 vCPUs (AMD EPYC).", "Together these used 21 vCPU-hours."]}}